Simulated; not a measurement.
{"formula": "KrF2", "space_group": "P4_2/mnm", "property": "orbital make-up of the electronic states", "method": {"name": "r²SCAN+rVV10, with Löwdin's projections of the states", "program": "our DFT code", "known_error": "In our tests on 61 crystals, our DFT code and VASP agreed within 0.05 eV on a centre and 1 point on a share nine times in ten, but another choice of orbitals often changes a share by 10 to 60% of itself, and typically moves a centre by 0.1 eV, or by 0.3 for an early metal's d and 0.7 for a metal's p."}, "notes": ["Our DFT code projects the states on free atoms' orbitals, made orthogonal by Löwdin's method, and our own script averages over energy, so counts and shares are approximate.", "A shell's centre is the mean energy of the middle 80% of its filled states, over all its element's atoms, and its marks are the means around their 10% and 90% points. Its count includes its share of the bonds, so a formally empty shell has one too.", "What a shell has below the lowest energy that is counted, as in the 2s bands of N, O and F, is left out, so its count can be short.", "Energies are from the valence-band top, and states are counted down to −12 eV. A shell may have gaps between its marks, so its centre is a mean and needn't be a level. Weight in a distant band can pull a mark far out, and the centre too.", "The shares of the highest filled and the lowest empty state are means over any states that are degenerate with them. Those within 0.3 eV can differ, since a flatter band nearby can outweigh that state.", "The rest of the states lies in shells that aren't named, such as most elements' outer s, or in no orbital, as between the atoms.", "The remaining notes are on the crystal's structure and ground state.", "A real form can lie above another if it is made at high pressure or temperature. DFT can also misrank two forms, as r²SCAN puts rutile above anatase, and hcp Co above bcc.", "In a crystal of molecules, the gap in r²SCAN+rVV10 was typically 35 to 45% narrower than by G₀W₀ in our tests."], "structure": {"cell": {"a": 4.481, "c": 5.732}, "sites": [["Kr", "2a", 0, 0, 0], ["F", "4f", 0.2998, 0.2998, 0]], "relaxed_in": "r²SCAN+rVV10", "starting_structure": "a calculated one from the Materials Project"}, "values": {"filled_shells": {"Kr 4p": {"electrons_per_atom": 4.8, "centre_eV": -3.59, "lower_mark_eV": -6.2, "upper_mark_eV": -0.6}, "F 2p": {"electrons_per_atom": 5.4, "centre_eV": -1.89, "lower_mark_eV": -5.1, "upper_mark_eV": -0.6}}, "shares_within_0.3_eV_of_the_valence_band_top_percent": {"F 2p": 65, "Kr 4p": 34, "the rest": 1}, "shares_within_0.3_eV_of_the_conduction_band_bottom_percent": {"Kr 4p": 52, "F 2p": 44, "the rest": 4}, "shares_of_the_highest_filled_state_percent": {"F 2p": 64, "Kr 4p": 36, "the rest": 1}, "shares_of_the_lowest_empty_state_percent": {"Kr 4p": 53, "F 2p": 43, "the rest": 4}}, "ground_state": {"method": "r²SCAN+rVV10", "program": "our DFT code", "energy_above_hull_meV_per_atom": 19, "magnetic_order": "none"}, "notes_on_the_results": {"notes": ["The remaining notes are on the crystal's structure and ground state.", "The crystal lies 19 meV per atom above another structure of this formula, a measured one (COD 4319839) in space group I4/mmm."]}, "run_times": {"this_property": ["Our DFT code, r²SCAN+rVV10 single point with density of states (6 atoms, 180 k-points, 1,690-point k-mesh for the density of states): 3 s on 16 vCPUs (Intel Xeon)."]}}